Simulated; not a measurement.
{"series": "Wet etching of SiH₂(GeH₃)–GeH₃, with 2 further water molecules", "what_changes": "the etchant", "about": "These values are gathered from the members' own records, and the series may have further members that aren't given here. A pair of members is compared in the methods that have both. The methods disagree on it if two put it in opposite orders, each by more than any stated margin, and it's otherwise too close to tell if one is within that margin. Signs are counted likewise. A percentage is null where the mean size is within the margin. Agreement between methods doesn't show that they're right.", "quantities": [{"quantity": "the free-energy barrier at 25 °C, in kJ/mol, as the largest rise from the separate reactants, their complex or an intermediate", "methods_and_checks": ["Each cluster is a free molecule, whose name gives the bond that breaks after a dash, or as atoms 1 and 2 of its SMILES, and one step's rate isn't a film's etch rate. The functionals' values are def2-TZVPD single points by PySCF 2.15.1, in SMD water unless another continuum is named, on B3LYP-D4's structures, which a learned potential proposed, and with B3LYP-D4's vibrations. Any CCSD(T) is Psi4 1.11's DLPNO, with MP2's correction to the basis limit and ωB97M-V's solvation. The separate reactants are the cluster alone, and the etchant with its waters, each at 1 mol/L but for water, which is pure. Every method's barrier is along the path whose top is the lowest found by ωB97M-V, though it may start from a minimum beside that path, and every method's highest free energy is on that same path, which needn't be the lowest by the other methods. These calculations missed their check against measurements. ωB97M-V's barriers are 13 kJ/mol (17%) off on average for molecules in water, and order 49 of 53 clearly different pairs rightly, but its differences are about as far off as the measured ones are large. Against films' etch rates it's 27 kJ/mol (30%) off for Si, Ge and their compounds, and 44 (54%) too low for metals' oxides. It orders only 24 of 35 clear pairs of films rightly, and wrongly makes nitride faster than silica in dilute HF, and Ge slower than Si in H₂O₂.", {"for": ["OH⁻"], "about": "Water's own path also runs in such a bath, so a barrier above water's doesn't mean that this etchant slows the step."}, {"for": ["H₂O₂, as an oxidant", "HO₂⁻, as an oxidant"], "about": "In our oxidations by peroxides, ωB97M-V is on average 14 kJ/mol (about 12% of the barrier) above CCSD(T) at 100 highest saddles whose O–O is over 1.7 Å, by up to 49, but on average level with it at 292 shorter ones. So a barrier with a long O–O is probably too high, and its choice between two mechanisms with unlike O–O lengths is unreliable."}, {"for": ["H₂O₂, as an oxidant", "HO₂⁻, as an oxidant"], "about": "The products' complex is the lowest oxidised form that was found, which may lie further steps beyond the last saddle."}], "members": [{"member": "water", "note": "Direct. Its record lists a doubt.", "ωB97M-V": 126.7, "PBE0-D3(BJ)": 132.9, "r²SCAN-D4": 125.9, "LC-ωPBE-D3(BJ)": 147.0, "ωB97M-V in C-PCM": 146.1}, {"member": "OH⁻", "note": "Associative.", "ωB97M-V": 41.3, "PBE0-D3(BJ)": 45.6, "r²SCAN-D4": 42.2, "LC-ωPBE-D3(BJ)": 51.3, "ωB97M-V in C-PCM": 34.9}, {"member": "HF", "note": "Associative.", "ωB97M-V": 105.4, "PBE0-D3(BJ)": 107.5, "r²SCAN-D4": 100.3, "LC-ωPBE-D3(BJ)": 118.9, "ωB97M-V in C-PCM": 128.9}, {"member": "F⁻", "note": "Associative. Its record lists a doubt.", "ωB97M-V": 63.2, "PBE0-D3(BJ)": 73.1, "r²SCAN-D4": 60.3, "LC-ωPBE-D3(BJ)": 81.7, "CCSD(T)": 72.2, "ωB97M-V in C-PCM": 54.8}, {"member": "HF₂⁻", "note": "Associative.", "ωB97M-V": 89.7, "PBE0-D3(BJ)": 102.1, "r²SCAN-D4": 88.0, "LC-ωPBE-D3(BJ)": 112.8, "ωB97M-V in C-PCM": 91.7}, {"member": "H₂O₂, as an oxidant", "note": "Oxidation in several steps.", "ωB97M-V": 137.1, "PBE0-D3(BJ)": 122.8, "LC-ωPBE-D3(BJ)": 158.5, "ωB97M-V in C-PCM": 142.2}, {"member": "HO₂⁻, as an oxidant", "note": "Oxidation in several steps.", "ωB97M-V": 54.0, "PBE0-D3(BJ)": 46.8, "r²SCAN-D4": 32.6, "LC-ωPBE-D3(BJ)": 79.0, "ωB97M-V in C-PCM": 41.8}]}, {"quantity": "the path's highest free energy above the separate reactants at 25 °C, in kJ/mol", "methods_and_checks": ["Each cluster is a free molecule, whose name gives the bond that breaks after a dash, or as atoms 1 and 2 of its SMILES, and one step's rate isn't a film's etch rate. The functionals' values are def2-TZVPD single points by PySCF 2.15.1, in SMD water unless another continuum is named, on B3LYP-D4's structures, which a learned potential proposed, and with B3LYP-D4's vibrations. Any CCSD(T) is Psi4 1.11's DLPNO, with MP2's correction to the basis limit and ωB97M-V's solvation. The separate reactants are the cluster alone, and the etchant with its waters, each at 1 mol/L but for water, which is pure. Every method's barrier is along the path whose top is the lowest found by ωB97M-V, though it may start from a minimum beside that path, and every method's highest free energy is on that same path, which needn't be the lowest by the other methods. These calculations missed their check against measurements. ωB97M-V's barriers are 13 kJ/mol (17%) off on average for molecules in water, and order 49 of 53 clearly different pairs rightly, but its differences are about as far off as the measured ones are large. Against films' etch rates it's 27 kJ/mol (30%) off for Si, Ge and their compounds, and 44 (54%) too low for metals' oxides. It orders only 24 of 35 clear pairs of films rightly, and wrongly makes nitride faster than silica in dilute HF, and Ge slower than Si in H₂O₂.", {"for": ["OH⁻"], "about": "Water's own path also runs in such a bath, so a barrier above water's doesn't mean that this etchant slows the step."}, {"for": ["H₂O₂, as an oxidant", "HO₂⁻, as an oxidant"], "about": "In our oxidations by peroxides, ωB97M-V is on average 14 kJ/mol (about 12% of the barrier) above CCSD(T) at 100 highest saddles whose O–O is over 1.7 Å, by up to 49, but on average level with it at 292 shorter ones. So a barrier with a long O–O is probably too high, and its choice between two mechanisms with unlike O–O lengths is unreliable."}, {"for": ["H₂O₂, as an oxidant", "HO₂⁻, as an oxidant"], "about": "The products' complex is the lowest oxidised form that was found, which may lie further steps beyond the last saddle."}], "members": [{"member": "water", "ωB97M-V": 126.7, "PBE0-D3(BJ)": 132.9, "r²SCAN-D4": 125.9, "LC-ωPBE-D3(BJ)": 147.0, "ωB97M-V in C-PCM": 146.1}, {"member": "OH⁻", "ωB97M-V": 41.3, "PBE0-D3(BJ)": 45.6, "r²SCAN-D4": 42.2, "LC-ωPBE-D3(BJ)": 51.3, "ωB97M-V in C-PCM": 34.9}, {"member": "HF", "ωB97M-V": 105.4, "PBE0-D3(BJ)": 107.5, "r²SCAN-D4": 100.3, "LC-ωPBE-D3(BJ)": 118.9, "ωB97M-V in C-PCM": 128.9}, {"member": "F⁻", "ωB97M-V": 63.2, "PBE0-D3(BJ)": 73.1, "r²SCAN-D4": 60.3, "LC-ωPBE-D3(BJ)": 81.7, "CCSD(T)": 72.2, "ωB97M-V in C-PCM": 54.8}, {"member": "HF₂⁻", "ωB97M-V": 89.7, "PBE0-D3(BJ)": 102.1, "r²SCAN-D4": 88.0, "LC-ωPBE-D3(BJ)": 112.8, "ωB97M-V in C-PCM": 91.7}, {"member": "H₂O₂, as an oxidant", "ωB97M-V": 137.1, "PBE0-D3(BJ)": 122.8, "LC-ωPBE-D3(BJ)": 158.5, "ωB97M-V in C-PCM": 142.2}, {"member": "HO₂⁻, as an oxidant", "ωB97M-V": 54.0, "PBE0-D3(BJ)": 46.8, "r²SCAN-D4": 32.6, "LC-ωPBE-D3(BJ)": 79.0, "ωB97M-V in C-PCM": 41.8}]}, {"quantity": "the free energy of the whole reaction with the neutral reagent, between separate molecules with no explicit water at 25 °C, in kJ/mol", "methods_and_checks": ["Each cluster is a free molecule, whose name gives the bond that breaks after a dash, or as atoms 1 and 2 of its SMILES, and one step's rate isn't a film's etch rate. The functionals' values are def2-TZVPD single points by PySCF 2.15.1, in SMD water unless another continuum is named, on B3LYP-D4's structures, which a learned potential proposed, and with B3LYP-D4's vibrations. Any CCSD(T) is Psi4 1.11's DLPNO, with MP2's correction to the basis limit and ωB97M-V's solvation. The separate reactants are the cluster alone, and the etchant with its waters, each at 1 mol/L but for water, which is pure.", "Against eight measured equilibria, ωB97M-V's net reactions are 28 kJ/mol (109%) too favourable for the four in which HF replaces a borate's OH, and 6 (47%) off on average for the rest.", {"for": ["HF"], "about": "Against the NBS tables (Wagman et al., J. Phys. Chem. Ref. Data 11, Suppl. 2, 1982), ωB97M-V in SMD hydrates a lone HF 14 kJ/mol (43%) too weakly, and a water 4 kJ/mol (16%) too strongly, which by itself makes the side with HF too high."}], "members": [{"member": "water", "ωB97M-V": -59.7, "PBE0-D3(BJ)": -43.1, "r²SCAN-D4": -55.2, "LC-ωPBE-D3(BJ)": -50.8, "CCSD(T)": -54.7, "ωB97M-V in C-PCM": -63.8}, {"member": "HF", "ωB97M-V": -91.7, "PBE0-D3(BJ)": -72.5, "r²SCAN-D4": -87.4, "LC-ωPBE-D3(BJ)": -81.4, "CCSD(T)": -86.2, "ωB97M-V in C-PCM": -91.9}, {"member": "H₂O₂, as an oxidant", "ωB97M-V": -418.2, "PBE0-D3(BJ)": -396.6, "r²SCAN-D4": -407.6, "LC-ωPBE-D3(BJ)": -411.7, "CCSD(T)": -424.5, "ωB97M-V in C-PCM": -415.4}], "agreement": {"margin": 4.0, "all methods": {"on_each_member's_sign": {"agree": 3, "disagree": 0}, "on_each_pair's_order": {"agree": 3, "disagree": 0}}, "PBE0-D3(BJ) against ωB97M-V": {"on_each_member's_sign": {"agree": 3, "disagree": 0}, "on_each_pair's_order": {"agree": 3, "disagree": 0}, "mean_difference": 19.1, "mean_absolute_difference_as_percent_of_the_mean_size": 10.1, "mean_absolute_difference_in_changes_between_members_as_percent_of_their_mean_size": 1.4}, "r²SCAN-D4 against ωB97M-V": {"on_each_member's_sign": {"agree": 3, "disagree": 0}, "on_each_pair's_order": {"agree": 3, "disagree": 0}, "mean_difference": 6.47, "mean_absolute_difference_as_percent_of_the_mean_size": 3.4, "mean_absolute_difference_in_changes_between_members_as_percent_of_their_mean_size": 1.8}, "LC-ωPBE-D3(BJ) against ωB97M-V": {"on_each_member's_sign": {"agree": 3, "disagree": 0}, "on_each_pair's_order": {"agree": 3, "disagree": 0}, "mean_difference": 8.57, "mean_absolute_difference_as_percent_of_the_mean_size": 4.5, "mean_absolute_difference_in_changes_between_members_as_percent_of_their_mean_size": 1.1}, "CCSD(T) against ωB97M-V": {"on_each_member's_sign": {"agree": 3, "disagree": 0}, "on_each_pair's_order": {"agree": 3, "disagree": 0}, "mean_difference": 1.4, "mean_absolute_difference_as_percent_of_the_mean_size": 2.9, "mean_absolute_difference_in_changes_between_members_as_percent_of_their_mean_size": 3.3}, "ωB97M-V in C-PCM against ωB97M-V": {"on_each_member's_sign": {"agree": 3, "disagree": 0}, "on_each_pair's_order": {"agree": 3, "disagree": 0}, "mean_difference": -0.5, "mean_absolute_difference_as_percent_of_the_mean_size": 1.2, "mean_absolute_difference_in_changes_between_members_as_percent_of_their_mean_size": 1.9}}}]}